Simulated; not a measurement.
{"formula": "LaFeO3", "space_group": "Pnma", "property": "the gap and the moments in a hybrid functional", "method": {"name": "a hybrid functional, starting from the crystal as relaxed in r²SCAN+U (U = 2.5 eV on Fe)", "program": "dft", "settings": {"hybrid": "r2SCAN0"}, "run_in": "r²SCAN0", "as_run": ["The DFT code calculated the crystal as relaxed in r²SCAN+U, with no atom moved and in its magnetic order, in r²SCAN0, which has 25% exact exchange at every range, with the rest of exchange and correlation from r²SCAN."], "in_general": "Bands and any moments are made self-consistent in the hybrid from the ground state's magnetic order, with atoms held and without spin–orbit coupling. The less a crystal screens, the more exact exchange it needs. In our tests against 125 nonmagnetic solids' measured gaps, HSE06 was mostly nearer where PBE0 gave under 5 eV, which averaged 0.5 too wide. PBE0 was nearer above. Beyond 6.5 eV both fell short. The DFT code gives the levels and the moments, and our own scripts find the band edges among them."}, "notes": ["The DFT code calculated the crystal as relaxed in r²SCAN+U, with no atom moved and in its magnetic order, in r²SCAN0, which has 25% exact exchange at every range, with the rest of exchange and correlation from r²SCAN."], "structure": {"cell": {"a": 5.588, "b": 7.869, "c": 5.557}, "sites": [["La", "4c", 0.0328, 0.25, 0.4928], ["Fe", "4a", 0, 0, 0], ["O", "4c", 0.4838, 0.25, 0.5769], ["O", "8d", 0.2154, 0.541, 0.716]], "relaxed_in": "r²SCAN+U (U = 2.5 eV on Fe)", "starting_structure": "a measured one from the Crystallography Open Database"}, "values": {"band_gap_by_r²SCAN0_in_eV": 5.09}, "notes_on_the_results": {"notes": ["Band gap (r²SCAN0): 5.09 eV, direct, at the zone-boundary point k = (0, 0.5, 0.5). r²SCAN+U's own gap is 2.69 eV, and direct. Here k is in the reciprocal axes of the conventional cell.", "Moments in r²SCAN0: Fe 4.07 (3.93 before) μB, with a net moment of 0.00 μB per formula unit."]}, "run_times": {"this_calculation": ["r²SCAN0 single point with band energies (20 atoms, 36 k-points, bands at 8 k-points, spin-polarised): 74 s on 16 vCPUs (AMD EPYC)."]}}